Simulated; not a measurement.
{"formula": "SrTiO3", "space_group": "Pm-3m", "property": "Raman spectrum", "method": {"name": "harmonic modes at Γ, from force constants and Born charges by perturbation theory in r²SCAN", "program": "The DFT code, with our own scripts for the modes and their symmetries", "known_error": "In our tests on 40 insulators, half of 110 measured Raman lines were met within 1.4%, and nine in ten within 7%; none of those crystals had an imaginary mode at Γ."}, "notes": ["The remaining notes are on the crystal's structure and ground state.", "The gap in r²SCAN is typically 20 to 30% too narrow, by our tests."], "caution": "Some of these results are doubtful; see the notes after them.", "structure": {"cell": {"a": 3.907}, "sites": [["Sr", "1a", 0, 0, 0], ["Ti", "1b", 0.5, 0.5, 0.5], ["O", "3c", 0, 0.5, 0.5]], "relaxed_in": "r²SCAN", "starting_structure": "a measured one from the Crystallography Open Database"}, "values": {"lines_allowed_by_symmetry": 0, "strongest_line_cm-1": null, "strongest_line_percent_of_area": null, "strongest_line_efficiency_1e-9_per_cm_per_sr": null, "total_efficiency_1e-9_per_cm_per_sr": null, "lines": [], "optical_modes_by_where_symmetry_allows_them": {"infrared": "3T1u", "neither Raman nor infrared": "T2u"}, "mean_electronic_permittivity": 5.64}, "measured": ["The measured highest infrared-active phonon that isn't an LO mode is 546 cm⁻¹, at room temperature, by infrared reflectivity, on a bulk crystal (Xu et al., Nature Communications, 2024).", "A measured frequency includes anharmonicity, which a harmonic one leaves out, and a mode that the measurement doesn't see can lie higher.", "Measured: electronic permittivity 6.2 (square of refractive index).", "Measured: electronic permittivity 5.2 (perovskite)."], "ground_state": {"method": "r²SCAN", "program": "dft", "energy_above_hull_meV_per_atom": 0, "magnetic_order": "none"}, "notes_on_the_results": {"notes": ["There is no first-order Raman line. Weaker scattering by pairs of phonons isn't calculated.", "No strongest line or area counts as a value, since the structure is unstable as calculated.", "An imaginary frequency means that in r²SCAN the crystal would distort along that vibration. Moving the atoms along the vibration at 87i cm⁻¹ would lower the space group to P4mm, R3m or Amm2, or further, depending on how its components are combined.", "An imaginary mode, T1u at 87i cm⁻¹, isn't Raman-active, and so isn't among the lines.", "Its harmonic spectrum, by frozen waves, has a mode of 86i cm⁻¹ at Γ, so the crystal may distort at 0 K, and all of this is for the undistorted structure."]}, "run_times": {"this_property": ["r²SCAN DFPT Γ-point phonons, permittivity and Born charges with their ground state (5 atoms, 256 k-points, 256-point k-mesh for the field's response in a reduced basis): 59 s on 4 vCPUs (Intel Xeon)."]}}